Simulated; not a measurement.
{"formula": "ZnSiAsP", "space_group": "Cc", "property": "point defect", "of": {"defect": "Al on Zn's site"}, "method": {"name": "HSE06 supercell at one k-point, with the atoms held where r²SCAN left them after a search in PBEsol, and corrected for its size", "program": "VASP 6.6.1, with our DFT code for the band gap and the permittivities, and pydefect 0.10.1 for the correction"}, "notes": ["Charges from +1 to −1 were calculated, in a supercell of 48 atoms whose images lie 10.2 Å apart. There, at one mean-value k-point, away from Γ, VASP relaxed nine defect structures with PBEsol, and then, with r²SCAN, the best at each charge that the defect held. A relaxation stops, often at its first step in the second functional, once it is predicted to gain under 4 meV more in the first or 8 meV in the second, and that gain is counted. One that runs out of steps may have up to 50 meV left. The size correction (after Kumagai and Oba) uses a static permittivity of 11.8 to 12.0 by axis.", "Only the nearest neighbours are listed, so longer bonds may be left out.", "A shallow level's depth isn't the hybrid's own, since the model takes its mass and permittivity from the study in r²SCAN.", "The remaining notes are on the crystal's structure and ground state.", "The gap in r²SCAN is typically 20 to 30% too narrow, by our tests."], "caution": "Some of these results are doubtful; see the notes after them.", "structure": {"cell": {"a": 7.771, "b": 7.766, "c": 6.576, "beta": 125.75}, "sites": [["Zn", "4a", 0, 0.1338, 0], ["Si", "4a", 0.0137, 0.3803, 0.4998], ["As", "4a", 0.1403, 0.1307, 0.7499], ["P", "4a", 0.1256, 0.3842, 0.2502]], "relaxed_in": "r²SCAN", "starting_structure": "a calculated one from the Open Quantum Materials Database"}, "values": {"host_band_gap_eV": 1.81, "stable_charges": [1, 0], "transition_levels": [{"charges": "+1/0", "above_valence_band_eV": 1.77, "below_conduction_band_eV": 0.04, "kind": "shallow donor"}]}, "ground_state": {"method": "r²SCAN", "program": "our DFT code", "energy_above_hull_meV_per_atom": 4, "magnetic_order": "none"}, "notes_on_the_results": {"notes": ["VASP then ran HSE06 on three of the defect's structures and on the perfect cell, with the atoms held. Those are the states that were stable in r²SCAN or might become so, and the hybrid hasn't tested any other charge. The valence-band top is the perfect cell's highest level, moved by r²SCAN's step from its k-point to the true top, and the gap of 1.8 eV is HSE06's by our DFT code.", "As the Fermi level rises through the gap, the defect's charge goes from +1 to 0. (+1/0) is shallow: no deeper state of its electron was found, and a hydrogen-like model with a calculated band mass of 0.37 free-electron masses binds it by roughly 0.035 eV. No negative state was found to be stable in the gap (though the crossing (+1/−1) lies only 0.24 eV inside the conduction band).", "Counting from the valence-band top, the study from r²SCAN's energies, in the same gap, has (+1/0) shallow, about 0.035 eV from the conduction-band bottom by a hydrogen-like model.", "At a charge of +1, it has 2 P at 2.40 Å and 2 As at 2.47 Å, where Zn had 2 P at 2.36 Å and 2 As at 2.45 Å.", "In HSE06 some of the charge is in a band at a charge of 0, so that state is left out.", "At a charge of −1 the extra electrons spread widely from each of the search's usual starting structures that settled in PBEsol, whose conduction band lies too low. So three distorted starting structures were relaxed again at a k-point where that band lies 0.43 eV higher. The lowest structure that kept those electrons localised was relaxed in r²SCAN at the usual k-point, and kept them there too.", "These further numbers aren't settled. A state at a charge of 0 isn't counted, since some of the charge is in a band. If it is counted, then by HSE06's own states, at +1, 0 and −1, (+1/0) lies 0.12 eV inside the conduction band. The energy of so spread an electron depends on the cell. At its one k-point, the perfect crystal's lowest empty level lies 0.52 eV above the conduction-band bottom, and the electron gains up to 0.14 eV by exchange with itself."], "on_the_method": {"known_error": "Twenty donors' levels were 0.13 eV from measured ones on average, but the eight deeper than 0.1 eV were 0.3 off and the worst 1.2."}}, "run_times": {"this_property": ["Our DFT code, r²SCAN single point (8 atoms, 60 k-points): 10 s on 4 vCPUs (AMD EPYC).", "Our DFT code, HSE06 single point with band energies (8 atoms, 100 k-points, bands at 3 k-points): 83 s on 16 vCPUs (AMD EPYC).", "Our DFT code, r²SCAN single point with band energies (8 atoms, 128 k-points, bands at 4 k-points): 17 s on 4 vCPUs (AMD EPYC).", "Our DFT code, r²SCAN DFPT Γ-point phonons, permittivity and Born charges with their ground state (8 atoms, 128 k-points, 432-point k-mesh for the density and further k-points of its own for the field's response): 75 s on 16 vCPUs (AMD EPYC).", "pydefect, finite-size charge corrections, 11 runs: 2 to 3 s each on 4 vCPUs (AMD EPYC), summing to 24 s.", "Its runs, timed or not, include those on the perfect crystal, and the semilocal search for the defect's structures."]}}